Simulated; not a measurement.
{"material": "amorphous Ta₉₁Nb₉ oxide", "family": "optical oxide films and glasses", "design": {"base": "Ta", "second": "Nb", "second_percent": 9, "third": null, "third_percent": 0, "fourth": null, "fourth_percent": 0}, "nominal_atomic_percent": {"Nb": 2.57, "O": 71.43, "Ta": 26.0}, "method": "One cell of this glass, which learned potentials quenched from the melt and DFT then relaxed. One cell's values scatter about the glass's. Springs kept the hot anions from pairing. So fast a quench leaves more disorder than a real glass has, and the composition may really crystallise or unmix. VASP then calculated the cells in r²SCAN+rVV10 at one k-point, without spin. A cell counts as relaxed if no force is over 0.15 eV/Å. A learned potential proposes how the ions follow a strain or a field, and directions in which it slides are pinned. That can leave one cell's modulus a fifth too high. The moduli are Voigt's averages, an upper bound. Neighbours are counted within 1.32 times the cation's usual distance to its three nearest anions, and their means are over the cations. The mean bond length averages each kind of bond's median. The formation energy is from the elements' crystals and molecules, whose runs had their own cutoff and k-meshes, with no correction. The electrons' responses are plain r²SCAN's. The spectrum is of independent electrons on a finer mesh, with the empty bands raised by HSE06's shift. Tauc's line is fitted where α is 30,000 to 200,000 per cm, and no gap is given where it ends well below the cells' lowest transitions. The index is at 633 nm, from ε∞ in a finite field, with that spectrum's dispersion.", "check_against_measurements": {"summary": "Against measurements on dense films and bulk glasses of oxides and oxynitrides, this method's mean error, and its root-mean-square error in a change, were: density 1% low and 5% (45 cases); Young's modulus 18% low and 21% (29 cases); index 1% high and 3% (34 cases); dielectric constant κ 3% low and 37% (76 cases); Tauc gap 13% low and 23% (31 cases, and 1 with no value). Over amorphous materials of all sorts, they were 1% high and 2% for 50 bond lengths, and 1% high and 13% for 53 coordination numbers. No formation energy or thermal conductivity was compared.", "properties": {"density": {"bar": "met", "least_change_taken_as_resolved": "12%"}, "Young's modulus": {"bar": "missed, with an error in a change of 21% (23% among films), against a bar of 11% and 64% for predicting no change", "least_change_taken_as_resolved": "26%"}, "refractive index": {"bar": "missed, with an error in a change of 4.1% among films, against a bar of 3.5% and 19% for predicting no change", "least_change_taken_as_resolved": "7%"}, "dielectric constant κ": {"bar": "missed, with an error in a change of 37% (45% among films), against a bar of 15% and 90% for predicting no change", "least_change_taken_as_resolved": "57%"}, "Tauc gap": {"bar": "missed, with an error in a change of 23%, against a bar of 9% and 39% for predicting no change", "least_change_taken_as_resolved": "26%"}, "mean bond length": {"bar": "missed, with an error in a change of 2.7% among films, against a bar of 2% and 22% for predicting no change", "least_change_taken_as_resolved": "4%"}, "mean coordination number": {"bar": "missed, with an error in a change of 13% (15% among films), against a bar of 10% and 69% for predicting no change", "least_change_taken_as_resolved": "17%"}}}, "atoms_in_the_cell": {"Nb": 2, "O": 70, "Ta": 26}, "density_g_per_cm3": 7.257, "mean_coordination": 5.679, "mean_bond_length_angstrom": 1.955, "formation_energy_ev_per_atom": -3.002, "static_dielectric_constant": 20.014, "refractive_index": 2.103, "tauc_gap_ev": 4.572, "electronic_dielectric_constant": 4.236, "hse06_gap_between_levels_at_gamma_ev": 4.421, "failures": ["It gave no elastic constants. They came out unstable, which this method's noise can cause."], "structure_from_the_learned_potential": {"cubic_cell_side_angstrom": 11.36, "positions_angstrom": {"Nb": [[1.706, 3.988, 10.005], [9.927, 4.457, 8.03]], "O": [[1.189, 1.926, 5.806], [5.293, 4.422, 6.042], [11.178, 10.025, 3.81], [6.073, 4.026, 0.517], [5.84, 3.071, 8.028], [5.201, 2.043, 2.399], [5.513, 8.227, 1.813], [1.449, 2.663, 3.242], [9.615, 4.297, 2.73], [3.539, 1.125, 4.082], [10.983, 9.076, 1.134], [8.587, 4.476, 9.364], [6.403, 8.989, 9.246], [5.582, 6.192, 4.221], [3.139, 1.196, 0.838], [8.988, 7.822, 8.485], [10.572, 0.543, 8.188], [7.412, 10.111, 7.034], [11.109, 6.245, 1.655], [11.276, 4.243, 9.544], [11.081, 7.102, 10.15], [4.442, 10.388, 10.92], [10.302, 1.206, 2.805], [2.218, 5.709, 10.132], [6.772, 8.723, 4.072], [8.59, 8.062, 5.879], [1.565, 10.326, 10.614], [3.208, 6.667, 3.245], [7.83, 1.862, 2.37], [6.117, 10.909, 2.904], [5.157, 11.228, 5.619], [10.241, 7.519, 3.832], [2.093, 3.512, 0.41], [3.24, 6.936, 5.873], [4.222, 6.229, 0.554], [7.966, 11.263, 9.236], [2.153, 0.267, 7.612], [8.245, 7.787, 2.068], [6.278, 7.253, 6.764], [1.08, 0.133, 1.608], [1.585, 7.692, 8.217], [3.844, 2.009, 6.547], [11.136, 2.598, 0.823], [8.581, 5.801, 0.709], [9.592, 10.654, 5.943], [8.308, 4.386, 6.717], [6.252, 5.817, 9.987], [6.507, 2.222, 4.865], [10.695, 6.033, 7.512], [7.988, 1.685, 6.955], [8.189, 5.929, 4.106], [4.116, 7.612, 9.418], [10.724, 2.981, 7.286], [7.064, 9.955, 0.345], [2.071, 3.143, 8.183], [10.24, 0.013, 0.115], [5.143, 0.145, 8.576], [8.37, 3.06, 0.29], [8.777, 10.303, 2.497], [3.779, 9.415, 7.21], [10.846, 9.578, 9.093], [0.88, 1.507, 9.742], [3.621, 3.966, 3.706], [3.229, 9.554, 1.983], [3.921, 3.909, 9.611], [2.163, 7.758, 0.602], [3.969, 5.69, 7.962], [2.815, 4.269, 5.987], [11.28, 8.504, 6.492], [6.221, 1.114, 11.061]], "Ta": [[3.749, 7.635, 1.77], [2.651, 2.632, 4.79], [11.326, 11.19, 10.035], [4.02, 3.743, 7.599], [7.049, 7.17, 4.95], [10.184, 8.989, 5.14], [6.483, 2.285, 1.099], [2.908, 10.726, 0.558], [9.525, 2.694, 1.861], [3.316, 7.625, 7.642], [5.451, 0.897, 3.984], [7.384, 8.423, 7.776], [10.57, 10.768, 2.2], [9.344, 6.344, 2.626], [4.342, 5.856, 10.071], [7.609, 4.803, 10.938], [4.043, 11.329, 7.149], [3.915, 5.531, 4.719], [0.842, 1.683, 7.662], [6.85, 3.263, 6.455], [0.349, 7.529, 0.493], [10.979, 7.831, 8.369], [7.1, 9.34, 2.158], [6.283, 10.734, 10.167], [8.734, 0.116, 7.479], [1.464, 2.056, 1.508]]}}, "structure_relaxed_by_dft": {"cubic_cell_side_angstrom": 11.121, "positions_angstrom": {"Nb": [[1.675, 4.259, 9.931], [9.78, 4.616, 7.985]], "O": [[1.097, 1.958, 5.682], [5.129, 4.466, 6.122], [0.043, 9.688, 3.732], [5.76, 3.99, 0.41], [5.618, 3.144, 8.087], [4.831, 1.739, 2.342], [5.506, 8.01, 2.49], [1.625, 2.369, 3.061], [9.545, 4.055, 2.488], [3.687, 0.936, 4.398], [10.739, 8.723, 1.07], [8.126, 3.963, 8.829], [6.606, 8.579, 9.55], [5.597, 6.218, 4.43], [2.883, 1.041, 0.296], [8.834, 6.639, 8.513], [10.329, 0.451, 7.698], [7.266, 9.542, 7.18], [10.956, 6.029, 1.185], [10.948, 4.501, 9.518], [10.904, 7.465, 9.607], [4.328, 9.891, 10.698], [9.973, 1.023, 2.708], [2.067, 6.061, 10.223], [7.58, 8.196, 4.301], [8.826, 7.572, 6.264], [1.212, 9.909, 10.196], [3.178, 6.413, 3.089], [7.383, 1.819, 2.458], [6.286, 10.534, 3.339], [5.611, 0.269, 5.806], [10.024, 7.206, 3.587], [2.018, 3.579, 0.466], [3.008, 6.853, 5.568], [4.371, 6.659, 0.463], [7.737, 0.021, 9.157], [2.177, 0.362, 7.54], [8.112, 7.516, 1.71], [6.26, 6.969, 6.875], [1.116, 11.09, 1.568], [1.401, 7.907, 7.794], [3.733, 2.099, 6.571], [10.838, 2.394, 0.699], [8.414, 5.458, 0.384], [8.968, 10.468, 5.53], [7.976, 4.782, 6.311], [6.11, 5.82, 9.548], [6.422, 2.583, 4.856], [10.82, 5.88, 7.042], [7.828, 1.697, 6.929], [7.98, 5.559, 3.655], [4.053, 7.848, 8.951], [10.427, 3.092, 7.289], [6.91, 9.935, 0.684], [1.926, 3.184, 8.243], [9.842, 10.968, 0.119], [5.017, 11.042, 8.493], [7.98, 2.777, 0.207], [8.827, 9.756, 2.897], [3.698, 9.394, 6.558], [9.655, 9.392, 8.436], [0.493, 1.307, 9.546], [3.748, 3.783, 3.684], [3.392, 9.642, 2.121], [3.721, 4.212, 9.563], [2.247, 8.14, 0.647], [3.557, 5.791, 7.816], [2.686, 4.217, 5.851], [10.965, 8.699, 6.062], [5.808, 1.064, 10.828]], "Ta": [[3.767, 7.716, 1.93], [2.665, 2.501, 4.723], [10.731, 10.74, 9.665], [3.862, 3.816, 7.544], [7.323, 6.501, 5.14], [9.624, 8.836, 4.697], [6.088, 2.241, 1.062], [2.735, 10.25, 0.417], [9.204, 2.446, 1.732], [3.106, 7.712, 7.224], [5.654, 1.015, 3.996], [7.411, 7.849, 8.013], [10.499, 10.351, 2.137], [9.242, 6.095, 2.27], [4.25, 6.175, 9.773], [7.304, 4.536, 10.453], [4.094, 0.092, 6.944], [3.906, 5.404, 4.667], [0.786, 1.643, 7.548], [6.812, 3.289, 6.57], [0.545, 7.394, 0.139], [10.531, 7.7, 7.636], [7.097, 9.044, 2.322], [6.203, 10.422, 10.039], [8.454, 11.045, 7.273], [1.439, 1.904, 1.291]]}}, "run_times": ["melt and quench on the learned potential PET-MAD-S 1.6 (with VASP's single points, to correct its pressure), 6 runs (98 atoms): 4,353 to 9,616 s each on 4 vCPUs (AMD EPYC, Intel Xeon).", "r²SCAN+rVV10 relaxation in VASP, 6 runs (98 atoms): 650 to 2,480 s each on 16 vCPUs (AMD EPYC, Intel Xeon).", "r²SCAN response to a field in VASP, 4 runs (98 atoms): 1,392 to 2,881 s each on 16 vCPUs (AMD EPYC, Intel Xeon).", "r²SCAN+rVV10 force constants in VASP, 4 runs (98 atoms): 490 to 1,054 s each on 16 vCPUs (AMD EPYC, Intel Xeon).", "r²SCAN+rVV10 elastic constants in VASP, 5 runs (98 atoms): 832 to 1,708 s each on 16 vCPUs (AMD EPYC, Intel Xeon).", "HSE06 levels in VASP, 4 runs (98 atoms): 247 to 355 s each on 16 vCPUs (AMD EPYC, Intel Xeon).", "r²SCAN optical spectrum in VASP, 4 runs (98 atoms): 523 to 988 s each on 16 vCPUs (AMD EPYC, Intel Xeon).", "r²SCAN+rVV10 elastic constants in VASP, with no result: 1,549 s on 16 vCPUs (AMD EPYC)."]}